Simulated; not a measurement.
{"formula": "Zn(H2SO4)2(HSO4)2", "space_group": "P2_1/c", "property": "Bader charges", "method": {"name": "r²SCAN+rVV10, with Bader's analysis of the density", "program": "our DFT code", "known_error": "In our tests on over 100 crystals, our DFT code's and VASP's mean charges of an element differed by 0.01 e in the median, and by about 0.3 e at most, in perchlorates, where our DFT code's match a calculation with all the electrons."}, "notes": ["Sites are numbered by element in the order of the structure's list, and are given only where an element's atoms differ by 0.05 e or more.", "A Bader charge is not an oxidation state: in a salt it's usually smaller, and in an alloy it also counts how the atoms share the space.", "Our own script averages the atoms' charges, and gives any maximum of the density on a bond between two like atoms of a non-metal or metalloid to those atoms.", "The remaining notes are on the crystal's structure and ground state.", "The gap in r²SCAN+rVV10 is typically 20 to 30% too narrow, by our tests."], "values": {"mean_charges_e": {"Zn": 1.54, "H": 0.68, "S": 4.08, "O": -1.37}, "charges_of_unlike_sites_e": {"O1": -1.4, "O2": -1.33, "O3": -1.32, "O4": -1.39, "O5": -1.38, "O6": -1.41, "O7": -1.33, "O8": -1.4}, "mean_basin_volumes_Å3": {"Zn": 8.5, "H": 1.3, "S": 3.5, "O": 15.8}}, "structure": {"cell": {"a": 4.983, "b": 15.278, "c": 7.689, "beta": 104.29}, "sites": [["Zn", "2a", 0, 0, 0], ["H", "4e", 0.1707, 0.2308, 0.7989], ["H", "4e", 0.2811, 0.5257, 0.0963], ["H", "4e", 0.4421, 0.7385, 0.8622], ["S", "4e", 0.1361, 0.6666, 0.2484], ["S", "4e", 0.4232, 0.0853, 0.7611], ["O", "4e", 0.0274, 0.1079, 0.1729], ["O", "4e", 0.0503, 0.2357, 0.3656], ["O", "4e", 0.2691, 0.0398, 0.5848], ["O", "4e", 0.2833, 0.5639, 0.7041], ["O", "4e", 0.2964, 0.6289, 0.135], ["O", "4e", 0.3023, 0.0596, 0.9068], ["O", "4e", 0.3236, 0.7162, 0.4056], ["O", "4e", 0.3726, 0.1787, 0.717]], "relaxed_in": "r²SCAN+rVV10", "starting_structure": "a calculated one from the Materials Project"}, "ground_state": {"method": "r²SCAN+rVV10", "program": "our DFT code", "energy_above_hull_meV_per_atom": 0, "magnetic_order": "none"}, "run_times": {"this_property": ["Our DFT code, r²SCAN+rVV10 single point with Bader charges (54 atoms, 72 k-points): 35 s on 16 vCPUs (AMD EPYC)."]}}